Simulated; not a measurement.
{"formula": "ZnCoPdO4", "space_group": "Imma", "property": "lattice thermal conductivity", "of": {"temperature_K": 300}, "method": {"name": "the phonons' Boltzmann equation with three-phonon, four-phonon and isotope scattering but none by spins, and wave-like tunnelling between branches, on forces from r²SCAN+U", "program": "The DFT code, phono3py 4.13 and FourPhonon 1.3, with our own scripts for the force constants", "known_error": "In our test of r²SCAN near 300 K on 44 crystals that are bonded in three dimensions, it lay typically 13% above single crystals' measured values and 50% above polycrystals', and one in ten was off by a factor of 2. None of those was a metal or a magnet, or held hydrogen."}, "notes": ["The conductivity is a mean over directions, for the perfect lattice as it is at 0 K, whether or not that survives to this temperature.", "The force constants were fitted to the forces in 50 randomly displaced supercells, without the long-range forces of Born charges, for which the crystal's gap in r²SCAN+U is too narrow.", "The strongest bonds set the cubic forces' share, which says little of a loosely held atom.", "The carriers' medians are weighted by the heat that each mode carries, and that of the free path needn't be the product of the other two. These medians follow whichever modes still carry the heat, so more scattering can raise them.", "Branches are counted from the lowest at each wavevector.", "The phonons' mesh has 630 wavevectors, and a listed mode's share of the heat is that of all its equivalent wavevectors together. The modes nearest Γ also stand for the longer waves that the mesh misses, so their shares, and those of the lowest frequencies, depend on the mesh.", "Tunnelling between branches is in the conductivity, and is left out of the shares of the heat and of the medians.", "The grains' walls are taken to scatter every phonon. The values by axis within one grain include tunnelling.", "The crystal is taken as perfectly ordered, and any mixing of its elements on one kind of site, as in a solid solution, would usually lower the conductivity, and greatly if their masses differ widely.", "An element's sites are numbered in the order in which the structure lists them.", "The heat capacity and the diffusivity too are the vibrations' alone.", "Wavevectors q are in the reciprocal axes of the conventional cell.", "The remaining notes are on the crystal's structure and ground state.", "In our tests on oxides, the gap in r²SCAN with a U missed measured ones by 0.5 eV on average, and was about as often too wide as too narrow.", "r²SCAN+U can choose the wrong magnetic order, or give one to a crystal that really has none."], "caution": "Some of these results are doubtful; see the notes after them.", "structure": {"cell": {"a": 5.86, "b": 6.039, "c": 8.673}, "sites": [["Zn", "4e", 0, 0.25, 0.6458], ["Co", "4c", 0.25, 0.25, 0.25], ["Pd", "4a", 0, 0, 0], ["O", "8h", 0, 0.0177, 0.2311], ["O", "8i", 0.2296, 0.25, 0.0001]], "relaxed_in": "r²SCAN+U (U = 2.3 eV on Co)", "starting_structure": "a calculated one from the Alexandria database"}, "values": {"conductivity_W_per_m_K": 21, "conductivity_by_axis_W_per_m_K": {"a": 18, "b": 27, "c": 19}, "isotopically_pure_conductivity_W_per_m_K": 22, "conductivity_in_100_nm_grains_W_per_m_K": 9.9, "conductivity_by_axis_within_one_100_nm_grain_W_per_m_K": {"a": 8.5, "b": 13, "c": 8.3}, "frequency_below_which_heat_is_carried_in_100_nm_grains_cm-1": {"50%": 90, "90%": 238}, "percent_of_heat_by_the_lowest_three_branches_in_100_nm_grains": 70, "lattice_thermal_diffusivity_mm2_per_s": 7.3, "isochoric_heat_capacity_MJ_per_m3_K": 2.91, "heat_carriers": {"median_free_path_nm": 130, "median_speed_km_per_s": 3.1, "median_lifetime_ps": 38, "percent_of_heat_capacity_that_carries_half_the_heat": 0.89}, "frequency_below_which_heat_is_carried_cm-1": {"50%": 63, "90%": 173}, "percent_of_heat_by_frequency_cm-1": {"0 to 50": 30, "50 to 75": 29, "75 to 100": 19, "100 to 125": 8, "125 to 150": 2, "150 to 175": 2, "175 to 200": 3, "200 to 225": 2, "225 to 250": 1, "over 250": 4}, "percent_of_heat_by_branch": {"1": 28, "2": 37, "3": 21, "4": 2, "5": 1, "6": 1, "7 to 42": 11}, "modes_that_carry_the_most_heat": [{"branch": 3, "at": "q = (0, 1/7, 0)", "equivalent_wavevectors": 2, "frequency_cm-1": 54, "speed_km_per_s": 6.7, "lifetime_ps": 87, "percent_of_heat": 3.2}, {"branch": 2, "at": "q = (1/9, 1/7, 1/5)", "equivalent_wavevectors": 8, "frequency_cm-1": 43, "speed_km_per_s": 3.4, "lifetime_ps": 90, "percent_of_heat": 2.5}, {"branch": 3, "at": "q = (1/9, 1/7, 0)", "equivalent_wavevectors": 4, "frequency_cm-1": 61, "speed_km_per_s": 6.1, "lifetime_ps": 49, "percent_of_heat": 2.4}, {"branch": 2, "at": "q = (0, 1/7, 0)", "equivalent_wavevectors": 2, "frequency_cm-1": 26, "speed_km_per_s": 3.3, "lifetime_ps": 260, "percent_of_heat": 2.3}, {"branch": 3, "at": "q = (0, 1/7, 1/5)", "equivalent_wavevectors": 4, "frequency_cm-1": 70, "speed_km_per_s": 6.2, "lifetime_ps": 40, "percent_of_heat": 2.1}, {"branch": 3, "at": "q = (0, 0, 1/5)", "equivalent_wavevectors": 2, "frequency_cm-1": 45, "speed_km_per_s": 5.8, "lifetime_ps": 71, "percent_of_heat": 2.0}, {"branch": 3, "at": "q = (1/9, 0, 1/5)", "equivalent_wavevectors": 4, "frequency_cm-1": 60, "speed_km_per_s": 5.9, "lifetime_ps": 42, "percent_of_heat": 1.8}, {"branch": 1, "at": "q = (1/9, 1/7, 0)", "equivalent_wavevectors": 4, "frequency_cm-1": 32, "speed_km_per_s": 3.2, "lifetime_ps": 140, "percent_of_heat": 1.8}], "heat_capacity_weighted_anharmonic_linewidth_percent_of_frequency": 1.1, "cubic_forces_at_classical_thermal_displacements_percent_of_harmonic": 16, "four_phonon_percent_of_heat_carrying_phonons_scattering": 5, "tunnelling_percent_of_conductivity": 1}, "ground_state": {"method": "r²SCAN+U", "program": "dft", "energy_above_hull_meV_per_atom": 53, "magnetic_order": "antiferromagnetic"}, "notes_on_the_results": {"notes": ["Those differ slightly, which adds to the error of any difference between the runs, and can by itself fail a check.", "The forces are those of the antiferromagnetic state that was calculated, at 0 K. Its spins or orbitals then have less symmetry than the crystal, so the fit averages the force constants over their domains, and misses the harmonic forces by 2.1%. Heat that the spins carry is left out, and so is their scattering of phonons. That scattering would lower the lattice's part, above all where the spins are disordered. In our test at 300 K, MnF₂, MnO and MnTe, and NiO and Fe₂O₃ with a U, came out at 0.7 to 1.4 times their measured conductivities, but Cr₂O₃ at 3.4 times.", "The conductivity would be 6% higher without four-phonon scattering, and unchanged in the relaxation-time approximation.", "Our own correction for the longest sound waves, which phono3py's mesh samples poorly, gives 14% of the conductivity.", "By the fitted force constants, the lowest optical mode at Γ is 132 cm⁻¹, with 77% of its kinetic energy on Co; and the lowest mode of the waves that double the cell, at q = (1/2, 0, 1/2), is 76 cm⁻¹, with 45% of its kinetic energy on Pd, 22% on O (11% on O1 and 11% on O2), 19% on Zn and 14% on Co. A mode can be low because its atoms are heavy, so these shares needn't show which atom is held most loosely.", "A separate calculation of its harmonic spectrum, by frozen waves, found no imaginary mode at its own wavevectors."]}, "run_times": {"this_property": ["Drawing of randomly displaced supercells: 3 s on 4 vCPUs (AMD EPYC).", "r²SCAN+U single point, 51 runs (spin-polarised): from 2.5 min (84 atoms, 18 k-points) to 29 min (140 atoms, 12 k-points) on 16 vCPUs (AMD EPYC), summing to 7.5 h.", "r²SCAN+U single point, 2 runs (140 atoms, 48 k-points, spin-polarised): 14 to 18 min each on 32 vCPUs (AMD EPYC).", "r²SCAN+U single point, with its SCF unconverged (140 atoms, 12 k-points, spin-polarised): 2.8 h on 16 vCPUs (AMD EPYC).", "r²SCAN+U single point (140 atoms, 12 k-points, spin-polarised): 85 min on 32 vCPUs (AMD EPYC).", "phono3py and FourPhonon, phonon Boltzmann transport with three-phonon scattering and randomly sampled four-phonon processes, after a fit of force constants to given forces (14 atoms, 630 three-phonon q-points): 5.7 min on 16 vCPUs (AMD EPYC).", "Together these used 228 vCPU-hours."]}}